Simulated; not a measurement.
{"series": "Reductive elimination of H–Cl from MHCl3, in the gas", "what_changes": "the central atom, M", "about": "These values are gathered from the members' own records, and the series may have further members that aren't given here. A pair of members is compared in the methods that have both. The methods disagree on it if two put it in opposite orders, each by more than any stated margin, and it's otherwise too close to tell if one is within that margin. Signs are counted likewise. A percentage is null where the mean size is within the margin. Agreement between methods doesn't show that they're right.", "quantities": [{"quantity": "the reaction's enthalpy at 298 K, in kJ/mol", "methods_and_checks": ["Single points, in Gaussian bases, on PBE0-D3(BJ) structures, with shared vibrational and spin–orbit terms. CCSD(T) is in a triple-zeta basis, with MP2's correction to quadruple zeta. A member may never have been made. The check that follows covers only the members that are marked as within it. On 16 measured enthalpies of reductive elimination (of H2, CH4, SiH4 or a halogen, mostly from groups 13 and 14), ωB97M-V is off by a mean of 11 kJ/mol (3.7%), and passes the marks that were set beforehand."], "members": [{"member": "TiHCl3", "note": "ωB97M-V's reaction energy is 35 kJ/mol below CCSD(T)'s 233 (both electronic), so the main value is unsure. Its own record has more doubts.", "ωB97M-V": 196.0, "PBE0-D3(BJ)": 209.7, "r²SCAN-D4": 253.5, "ωB97M(2)": 217.6, "CCSD(T)": 231.4}, {"member": "MoHCl3", "note": "In ωB97M-V, the saddle is a mixture of spins (⟨S²⟩ is 2.84, against 2.00 for a pure triplet), and its energy isn't corrected for that. Its own record has more doubts.", "ωB97M-V": 186.1, "PBE0-D3(BJ)": 192.1, "r²SCAN-D4": 214.7, "ωB97M(2)": 194.7, "CCSD(T)": 190.9}, {"member": "WHCl3", "note": "In ωB97M-V the triplet of WCl2 is only 7 kJ/mol higher, which is too little to be sure of its spin. Its own record has more doubts.", "ωB97M-V": 272.9, "PBE0-D3(BJ)": 271.5, "r²SCAN-D4": 288.7, "ωB97M(2)": 276.8, "CCSD(T)": 268.6}, {"member": "SiHCl3", "note": "It's within the check.", "ωB97M-V": 221.8, "PBE0-D3(BJ)": 234.3, "r²SCAN-D4": 243.1, "ωB97M(2)": 227.3, "CCSD(T)": 228.9}], "agreement": {"margin": 4.0, "all methods": {"on_each_member's_sign": {"agree": 4, "disagree": 0}, "on_each_pair's_order": {"agree": 5, "disagree": 1}}, "PBE0-D3(BJ) against ωB97M-V": {"on_each_member's_sign": {"agree": 4, "disagree": 0}, "on_each_pair's_order": {"agree": 6, "disagree": 0}, "mean_difference": 7.7, "mean_absolute_difference_as_percent_of_the_mean_size": 3.8, "mean_absolute_difference_in_changes_between_members_as_percent_of_their_mean_size": 18.1}, "r²SCAN-D4 against ωB97M-V": {"on_each_member's_sign": {"agree": 4, "disagree": 0}, "on_each_pair's_order": {"agree": 5, "disagree": 1}, "mean_difference": 30.8, "mean_absolute_difference_as_percent_of_the_mean_size": 14.1, "mean_absolute_difference_in_changes_between_members_as_percent_of_their_mean_size": 46.3}, "ωB97M(2) against ωB97M-V": {"on_each_member's_sign": {"agree": 4, "disagree": 0}, "on_each_pair's_order": {"agree": 6, "disagree": 0}, "mean_difference": 9.9, "mean_absolute_difference_as_percent_of_the_mean_size": 4.5, "mean_absolute_difference_in_changes_between_members_as_percent_of_their_mean_size": 19.6}, "CCSD(T) against ωB97M-V": {"on_each_member's_sign": {"agree": 4, "disagree": 0}, "on_each_pair's_order": {"agree": 5, "disagree": 0, "too_close_to_tell": 1}, "mean_difference": 10.8, "mean_absolute_difference_as_percent_of_the_mean_size": 5.9, "mean_absolute_difference_in_changes_between_members_as_percent_of_their_mean_size": 42.4}}}, {"quantity": "the saddle point's enthalpy over the separate reactants at 298 K, in kJ/mol", "methods_and_checks": ["Single points, in Gaussian bases, on PBE0-D3(BJ) structures, with shared vibrational and spin–orbit terms. CCSD(T) is in a triple-zeta basis, with MP2's correction to quadruple zeta. A member may never have been made. The check that follows covers only the members that are marked as within it. A check on 9 measured activation energies (of β-hydride elimination from alkyls of B, Al and Ga, and of the decay of SiH4, Si2H6 and GeH4) missed its marks, as only 5 gave a saddle in PBE0. With ωB97M-V added for such saddles, 9 of the same cases give one, and ωB97M-V is off by a mean of 10 kJ/mol (6.3%), and most on Si2H6, whose saddle lies under its products. Its changes between like molecules are 83% off, and too few are clear for a verdict."], "members": [{"member": "TiHCl3", "note": "The saddle is a singlet, and leads to products of that spin or to their complex. Reaching the triplet product needs a change of spin, and a saddle in that spin may lie lower. ωB97M-V's reaction energy is 35 kJ/mol below CCSD(T)'s 233 (both electronic), so the main value is unsure. In ωB97M-V, the saddle is a mixture of spins (⟨S²⟩ is 0.97, against 0.00 for a pure singlet), and its energy isn't corrected for that. The DFT code warned of the saddle in r²SCAN-D4 (changed spin), so that method's value is less sure.", "ωB97M-V": 199.0, "PBE0-D3(BJ)": 203.6, "r²SCAN-D4": 235.9, "ωB97M(2)": 228.4}, {"member": "MoHCl3", "note": "The saddle is a triplet, and leads to products of that spin or to their complex. Reaching the quintet product needs a change of spin, and a saddle in that spin may lie lower. In ωB97M-V, the saddle is a mixture of spins (⟨S²⟩ is 2.84, against 2.00 for a pure triplet), and its energy isn't corrected for that. Its own record has more doubts.", "ωB97M-V": 241.3, "PBE0-D3(BJ)": 249.0, "r²SCAN-D4": 262.4, "ωB97M(2)": 255.1}, {"member": "WHCl3", "note": "The saddle is a triplet, and leads to products of that spin or to their complex. Reaching the quintet product needs a change of spin, and a saddle in that spin may lie lower. In ωB97M-V the triplet of WCl2 is only 7 kJ/mol higher, which is too little to be sure of its spin. In ωB97M-V, the saddle is a mixture of spins (⟨S²⟩ is 2.21, against 2.00 for a pure triplet), and its energy isn't corrected for that.", "ωB97M-V": 294.6, "PBE0-D3(BJ)": 306.7, "r²SCAN-D4": 310.8, "ωB97M(2)": 301.2, "CCSD(T)": 299.5}, {"member": "SiHCl3", "ωB97M-V": 288.9, "PBE0-D3(BJ)": 272.1, "r²SCAN-D4": 266.7, "ωB97M(2)": 296.3, "CCSD(T)": 292.2}], "agreement": {"margin": 4.0, "all methods": {"on_each_member's_sign": {"agree": 4, "disagree": 0}, "on_each_pair's_order": {"agree": 6, "disagree": 0}}, "PBE0-D3(BJ) against ωB97M-V": {"on_each_member's_sign": {"agree": 4, "disagree": 0}, "on_each_pair's_order": {"agree": 6, "disagree": 0}, "mean_difference": 1.9, "mean_absolute_difference_as_percent_of_the_mean_size": 4.0, "mean_absolute_difference_in_changes_between_members_as_percent_of_their_mean_size": 26.9}, "r²SCAN-D4 against ωB97M-V": {"on_each_member's_sign": {"agree": 4, "disagree": 0}, "on_each_pair's_order": {"agree": 6, "disagree": 0}, "mean_difference": 13.0, "mean_absolute_difference_as_percent_of_the_mean_size": 9.4, "mean_absolute_difference_in_changes_between_members_as_percent_of_their_mean_size": 54.5}, "ωB97M(2) against ωB97M-V": {"on_each_member's_sign": {"agree": 4, "disagree": 0}, "on_each_pair's_order": {"agree": 6, "disagree": 0}, "mean_difference": 14.3, "mean_absolute_difference_as_percent_of_the_mean_size": 5.6, "mean_absolute_difference_in_changes_between_members_as_percent_of_their_mean_size": 22.4}, "CCSD(T) against ωB97M-V": {"on_each_member's_sign": {"agree": 2, "disagree": 0}, "on_each_pair's_order": {"agree": 1, "disagree": 0}, "mean_difference": 4.1, "mean_absolute_difference_as_percent_of_the_mean_size": 1.4, "mean_absolute_difference_in_changes_between_members_as_percent_of_their_mean_size": 28.1}}}]}